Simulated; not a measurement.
{"formula": "BaCO3", "space_group": "Pmmn", "property": "point defect", "of": {"defect": "interstitial Cu"}, "method": {"name": "HSE06 supercell at one k-point, with the atoms held where r²SCAN left them after a search in PBEsol, and corrected for its size", "program": "VASP 6.6.1, with our DFT code for the band gap and the permittivities, and pydefect 0.10.1 for the correction", "known_error": "Twelve levels of V to Ni in five semiconductors, none an oxide or halide, lay 0.2 eV too near the valence band on average and up to 0.75."}, "notes": ["Charges from +3 to −3 were calculated, in a supercell of 80 atoms whose images lie 10.8 Å apart. There, at one mean-value k-point, away from Γ, VASP relaxed 16 defect structures with PBEsol, and then, with r²SCAN, the best at each charge that the defect held. A relaxation stops, often at its first step in the second functional, once it is predicted to gain under 4 meV more in the first or 8 meV in the second, and that gain is counted. One that runs out of steps may have up to 50 meV left. The size correction (after Kumagai and Oba) uses a static permittivity of 10.7 to 15.8 by axis.", "A charge more negative than −1 would be unusual for this defect, and isn't counted. Its last electrons may be trapped on the host's atoms beside it.", "Where Cu has a partly filled d or f shell, its levels are less sure, since its structures and spins come from semilocal functionals, and a hybrid too can misplace such a shell.", "Each charge's spin was chosen at a k-point that splits degenerate levels, and in PBEsol unless another came close there, so a higher one may be the true one. Only its likeliest places were calculated, so a lower one may have been missed. Only the nearest neighbours are listed, so longer bonds may be left out.", "The remaining notes are on the crystal's structure and ground state.", "The gap in r²SCAN is typically 20 to 30% too narrow, by our tests."], "caution": "Some of these results are doubtful; see the notes after them.", "values": {"host_band_gap_eV": 6.47, "stable_charges": [2, 1, -1], "further_charges_may_be_stable": true, "transition_levels": [{"charges": "+2/+1", "above_valence_band_eV": 1.09, "below_conduction_band_eV": 5.38}, {"charges": "+1/-1", "above_valence_band_eV": 4.56, "below_conduction_band_eV": 1.92}]}, "structure": {"origin_choice": 2, "cell": {"a": 5.188, "b": 5.539, "c": 4.627}, "sites": [["Ba", "2a", 0.25, 0.25, 0.1226], ["C", "2b", 0.25, 0.75, 0.4952], ["O", "2b", 0.25, 0.75, 0.216], ["O", "4e", 0.25, 0.5486, 0.6342]], "relaxed_in": "r²SCAN", "starting_structure": "a calculated one from the Materials Cloud three-dimensional crystals database, as copied in the data set Massive Atomic Diversity"}, "ground_state": {"method": "r²SCAN", "program": "our DFT code", "energy_above_hull_meV_per_atom": 47, "magnetic_order": "none"}, "notes_on_the_results": {"notes": ["VASP then ran HSE06 on seven of the defect's structures and on the perfect cell, with the atoms held. Those are the states that were stable in r²SCAN or might become so, with any other spin that lay lowest in PBEsol but that neither of the two could hold, and the hybrid hasn't tested any other charge. The valence-band top is the perfect cell's highest level, moved by r²SCAN's step from its k-point to the true top, and the gap of 6.5 eV is HSE06's by our DFT code.", "The study in r²SCAN has these doubts. At a charge of −3, but for the move of the conduction-band bottom to HSE06's, electrons are bound hardly more deeply than in the perfect crystal, if at all, and may lie on the host. So that charge isn't counted. Whether a charge more negative than −1 is stable isn't known, since that turns on an energy that this method can't give. The hybrid ran only on its structures, so a level beside a charge of −3 isn't settled here either.", "As the Fermi level rises through the gap, the defect's charge seems to go from +2 to +1, then −1, then −3. (+2/+1) lies 1.09 eV above the valence-band top and 5.38 eV below the conduction-band bottom. (+1/−1) lies 4.56 eV above the valence-band top and 1.92 eV below the conduction-band bottom. It takes more than one electron at once (negative U), and there the charge 0 lies 0.35 eV higher. (−1/−3) isn't settled, and came out 5.57 eV above the valence-band top and 0.90 eV below the conduction-band bottom. It takes more than one electron at once, but there the charge −2 lies 0.09 eV higher, so near that a negative U isn't shown.", "Counting from the valence-band top, the study from r²SCAN's energies, in the same gap, has (+2/+1) at 1.09 eV; (+1/−1) at 4.41 eV; (−1/−3) at 5.46 eV. Not all of that study's levels are settled.", "At a charge of +1, it has 2 O at 1.82 Å. At a charge of +2, with one unpaired electron and 66% of the atoms' spin on one Cu, it has 4 O at 1.95 Å, and 2 Ba atoms have moved 0.7 Å away from it. At a charge of −1, it has 1 C at 1.87 Å and 1 O at 1.88 Å, and one O atom has moved 1.0 Å away from it. At a charge of −3, it has 1 C at 1.89 Å and 1 O at 1.90 Å, and 2 O atoms have moved 0.9 to 1.0 Å off their sites.", "HSE06 often makes so wide a gap too narrow, by a few tenths of an eV or, in the widest, by over 2 eV, so levels may lie further from one edge or both than is given, and one just inside the true gap may be missed.", "The remaining notes are on the crystal's structure and ground state.", "The crystal lies 47 meV per atom above another structure of this formula, a measured one (COD 9013804) in space group Pnma."]}, "run_times": {"this_property": ["Our DFT code, r²SCAN single point (10 atoms, 72 k-points): 6 s on 4 vCPUs (AMD EPYC).", "Our DFT code, HSE06 single point with band energies (10 atoms, 36 k-points, bands at 4 k-points): 25 s on 16 vCPUs (AMD EPYC).", "Our DFT code, r²SCAN single point with band energies (10 atoms, 192 k-points, bands at 4 k-points): 10 s on 4 vCPUs (AMD EPYC).", "Our DFT code, r²SCAN DFPT Γ-point phonons, permittivity and Born charges with their ground state (10 atoms, 72 k-points, further k-points of its own for the field's response): 20 s on 16 vCPUs (AMD EPYC).", "pydefect, finite-size charge corrections, 27 runs: 2 to 7 s each on 4 vCPUs, summing to 78 s.", "Its runs, timed or not, include those on the perfect crystal, and the semilocal search for the defect's structures."]}}